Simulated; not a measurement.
{"formula": "Ga4GeSb2Te", "space_group": "I-42m", "property": "Bader charges", "method": {"name": "r²SCAN+rVV10, with Bader's analysis of the density", "program": "our DFT code", "known_error": "In our tests on over 100 crystals, our DFT code's and VASP's mean charges of an element differed by 0.01 e in the median, and by about 0.3 e at most, in perchlorates, where our DFT code's match a calculation with all the electrons."}, "notes": ["A Bader charge is not an oxidation state: in a salt it's usually smaller, and in an alloy it also counts how the atoms share the space.", "Our own script averages the atoms' charges, and gives any maximum of the density on a bond between two like atoms of a non-metal or metalloid to those atoms.", "The values leave out spin–orbit coupling.", "The remaining notes are on the crystal's structure and ground state.", "The ground state's two gaps alone don't show whether spin–orbit coupling has inverted the bands.", "Without spin–orbit coupling, a narrow gap in r²SCAN+rVV10 of a compound of Sb, Te, Hg or Tl can be too wide as well as too narrow.", "With spin–orbit coupling a gap in r²SCAN+rVV10 is usually too narrow, unless the bands are inverted, so it needn't be nearer the real one than the gap without."], "structure": {"cell": {"a": 6.023, "c": 12.047}, "sites": [["Ga", "8i", 0.228, 0.228, 0.1222], ["Ge", "2a", 0, 0, 0], ["Sb", "4d", 0, 0.5, 0.25], ["Te", "2b", 0, 0, 0.5]], "relaxed_in": "r²SCAN+rVV10", "starting_structure": "a calculated one, made by putting other elements into a structure from the Materials Project or the Crystallography Open Database and relaxing it with the learned potential PET-OMat"}, "values": {"mean_charges_e": {"Ga": 0.42, "Ge": -0.35, "Sb": -0.4, "Te": -0.56}, "mean_basin_volumes_Å3": {"Ga": 20.2, "Ge": 26.7, "Sb": 35.9, "Te": 39.2}}, "ground_state": {"method": "r²SCAN+rVV10", "program": "our DFT code", "energy_above_hull_meV_per_atom": 5, "magnetic_order": "none"}, "run_times": {"this_property": ["Our DFT code, r²SCAN+rVV10 single point with Bader charges (8 atoms, 200 k-points): 62 s on 4 vCPUs (Intel Xeon)."]}}